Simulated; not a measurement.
{"property": "capture of carriers at a defect's level", "host": "quartz-type GeO₂", "formula": "GeO2", "space_group": "P3_121", "defect": "a vacancy of O", "symbol": "v_O", "level": "(+2/+1)", "series": ["Capture at the levels of v_O in quartz-type GeO₂", "Capture at the (+2/+1) level of v_O in quartz-type GeO₂, alone and with a neighbouring defect", "Capture at the (+2/+1) level of defects on a site of O in quartz-type GeO₂", "Capture at the (+2/+1) level of a vacancy on an anion's site, in several hosts"], "method": "Every value is calculated by DFT, and not measured, in our plane-wave PAW DFT code. Each is under its method's name: the screened hybrid HSE06; DD-r²SCAN, which is r²SCAN with a share of 1/ε∞ = 0.339 of unscreened exact exchange; the middle-range hybrid HISS; or plain r²SCAN, whose gap is too narrow. The cell has 126 sites, on r²SCAN's lattice, with one mean-value k-point and smooth cutoffs centred on 510 eV (HSE06 and HISS) and 540 eV (DD-r²SCAN and r²SCAN). Each charge's start came from a search of many sites, shapes and spins in r²SCAN and HSE06, on an earlier build. HSE06 relaxed those starts. To find two states that a downhill path joins, one charge's structure is then given the other charge and relaxed. Each method relaxed both states at those spins, and followed each along the line through the minima, with closed shells kept unpolarised. Lower electronic states were searched for at both minima's structures, and not at the other points. The points take a looser SCF tolerance than the default, which moved a test's energy by under 0.2 meV. Where the carrier leaves its orbital on the defect, the difference of the two curves is extended as a straight line. Levels have Kumagai and Oba's correction (Phys. Rev. B 89, 195205), and count from that method's own band edges. The ions beyond the cell are added, as a second vibration that a point charge displaces, to the relaxation energies, Huang–Rhys factors, light, barriers and cross-sections. Cross-sections follow Alkauskas, Yan and Van de Walle (Phys. Rev. B 90, 075202), on each method's anharmonic curves. All take HSE06's electron–phonon coupling with the bands within 26 meV of the edge, uncorrected for the cell's charge, and a point charge's Sommerfeld factor at HSE06's harmonic mean mass. That analysis is by our own code. There is no spin–orbit coupling, dispersion term, vibrational entropy or narrowing of the gap by vibrations.", "lab_check": {"result": "This kind missed most of the marks that were set before it was compared with measurements. Only its levels passed. The figures are HSE06's, mostly for Si, Ge and GaN, and no gate oxide or silicon nitride was checked.", "levels": "Passed in HSE06 and DD-r²SCAN, and missed in the other two. 55 of 57 were found, and missed by 0.13 eV on average (10% of the gap), and by up to 0.67. DD-r²SCAN's missed by 0.13, HISS's by 0.18 and r²SCAN's by 0.28. Differences within a host missed by 0.14 eV, which is 90% of their mean size, though those over 0.2 eV had the right sign in 93% of pairs. The only three in oxides (Ga₂O₃ and ZnO) were all about 0.4 eV too shallow (34 to 71% of their depth). HSE06's gaps of GaN and AlN are 8% too narrow, and the other hybrids' 5 to 16% too wide. Oxides' gaps may be further off.", "relaxation_energies": "Missed. 20 were too large by 0.17 eV on average (53% of the measured mean), as an offset and not a factor, and the other hybrids' were larger still. In GaN about 0.07 eV of that comes from how the measured ones are defined. Changes within a host were good to 28%, and those over 0.1 eV had the right sign in 96% of pairs. Ten phonon energies were 37% too low, largely as they leave out the ions beyond the cell.", "light": "Missed. All 16 energies were too low, by 0.45 eV on average (17%; DD-r²SCAN's missed by 12% and HISS's by 11%) and by up to 1.3 in ZnO, though changes over 0.2 eV within a host all had the right sign. Ten widths in GaN were within 11% on average, but their order was unreliable.", "cross_sections": "Missed badly. 30 of 44 got a value. The 16 that release under three times their relaxation energy were off by a median factor of 10, and by up to 10⁵. The other 14 were off by a median factor of about 6,000, and by up to 10¹⁰ or more, nearly all too low, as were all 7 at attractive centres.", "barriers": "Missed. The cross-sections' own had a value for only 11, which missed by 0.02 eV on average, or as much as their size. Of the 16 classical barriers on the curves, 8 were under 0.1 eV, and the rest were 0.12 to 2.3 eV. So a high barrier or a small cross-section here doesn't show that the real capture is slow."}, "known_error": "A random sample, of 69 levels of 25 defects, was repeated in HSE06 in a cell about twice as large, at one k-point. In gaps over 2 eV the levels moved by 0.3% of the gap on average, the relaxation energies by 1.5% of their mean and the barriers by 5% of theirs. In narrower gaps those were 1.3%, 7% and 27%, the last mostly in a few cases. Cross-sections typically moved under twofold, but at worst by over 10⁵ (in Ge). By the later, fuller set of those repeats, about one in nine distances between the minima, and one in seven Huang–Rhys factors, moved by 10% or more. Searching 26 crossings in all coordinates changed their barriers by about 20% of their mean, and lowered 5 by over 0.1 eV. In a small cell, VASP's HSE06 repeated 172 sums of the two relaxation energies to 0.3% of their mean in the wider gaps, and to 0.5% in the narrower. In one more it ended in another electronic state, and was 55% higher. A barrier that rests on an extended curve is rough. Searching 61 defects again, with three times the random moves, found a lower state at 7 of their 183 stable charges (4%).", "definitions": "Q is the mass-weighted distance along the straight line from the higher charge's minimum (x = 0) to the lower's (x = 1). A charge's relaxation energy is its energy at the other's structure above its own minimum. Its phonon energy is from the cell's curvature along Q about that minimum, and its Huang–Rhys factor counts the phonons in its relaxation. A barrier on the curves is the least classical energy at which the two states meet, with the carrier at its band's edge. Tunnelling or a crossing off the line can make a real activation energy far lower, and a repulsive centre's field adds to it. Marcus's is (released − λ)²/4λ, for the mean relaxation energy λ, where the two are within twofold. A capture is inverted if it releases more than the final charge's relaxation energy. Light's energies are vertical ones, between the level and that band's edge. They're given where they lie in the gap and both charges keep the carrier on the defect, and don't show that it glows. A width is at half height, for a Gaussian. It takes one vibration along the line for all those in the cell, and so is narrower than they would give wherever soft and stiff ones both take part. A cross-section is for direct capture by many phonons alone, into one final structure, and is the coefficient over √(3kT/m), with the density-of-states mass. It leaves out capture through excited or hydrogen-like states, other vibrations, Auger capture and light, so a real one can be far larger. The carrier is taken to be in its band, though many oxides trap holes by themselves. A host's atom between the sites, with an empty site beside it, has sometimes just swung aside by about 1 Å, with its bonds whole. A small v is a vacancy.", "notes_with_values_in_HSE06_unless_they_name_another_method": ["Some of these results are doubtful; see the notes after them."], "band_gap_eV": {"HSE06": 5.58, "DD-r²SCAN": 7.82, "HISS": 6.91, "r²SCAN": 4.22}, "level_above_valence_band_eV": {"HSE06": 3.22, "DD-r²SCAN": 4.32, "HISS": 3.89, "r²SCAN": 2.25}, "distance_between_the_minima_u½Å": {"HSE06": 12.44, "DD-r²SCAN": 12.52, "HISS": 12.52, "r²SCAN": 12.52}, "longest_move_of_an_atom_Å": {"HSE06": 1.26, "DD-r²SCAN": 1.26, "HISS": 1.26, "r²SCAN": 1.28}, "part_of_each_relaxation_energy_from_ions_beyond_the_cell_eV": 0.29, "states": [{"charge": 2, "net_spin_μB": 0, "structure_in_HSE06": "One Ge lies between the sites, with 4 O at 1.70 to 1.93 Å. One Ge lies between the sites, with 4 O at 1.70 to 2.02 Å and 1 Ge at 2.71 Å. A 4-fold site of Ge is empty, 1.34 Å from the Ge and 4.22 Å from the Ge. A 2-fold site of O is empty, 3.06 Å from the Ge and 2.93 Å from the Ge. A 4-fold site of Ge is empty, 4.48 Å from the Ge and 1.19 Å from the Ge. Those two atoms are 5.50 Å apart.", "relaxation_energy_eV": {"HSE06": 2.22, "DD-r²SCAN": 2.36, "HISS": 2.36, "r²SCAN": 2.06}, "phonon_energy_meV": {"HSE06": 23, "DD-r²SCAN": 24, "HISS": 23, "r²SCAN": 23}, "Huang_Rhys_factor": {"HSE06": 87.0, "DD-r²SCAN": 91.0, "HISS": 92.0, "r²SCAN": 81.0}}, {"charge": 1, "net_spin_μB": 1, "structure_in_HSE06": "One Ge lies between the sites, with 4 O at 1.70 to 1.92 Å. A 4-fold site of Ge is empty, 1.34 Å from the Ge. A 2-fold site of O is empty, 3.07 Å from the Ge. The two empty sites are 1.75 Å apart.", "relaxation_is_a_rough_one_from_an_extended_curve_in": "HSE06, DD-r²SCAN, HISS and r²SCAN", "relaxation_energy_eV": {"HSE06": 4.29, "DD-r²SCAN": 4.55, "HISS": 5.33, "r²SCAN": 3.64}, "phonon_energy_meV": {"HSE06": 24, "DD-r²SCAN": 25, "HISS": 24, "r²SCAN": 23}, "Huang_Rhys_factor": {"HSE06": 170.0, "DD-r²SCAN": 180.0, "HISS": 210.0, "r²SCAN": 150.0}}], "electron_capture": {"reaction": "v_O(+2) + e⁻ → v_O(+1)", "centre": "attractive", "energy_released_eV": {"HSE06": 2.37, "DD-r²SCAN": 3.5, "HISS": 3.02, "r²SCAN": 1.97}, "barrier_rests_on_an_extended_curve_in": "HSE06, DD-r²SCAN, HISS and r²SCAN", "barrier_on_the_curves_eV": {"DD-r²SCAN": "0.2 to 0.3, by where the extension begins"}, "Marcus's_barrier_eV": {"HSE06": 0.06, "DD-r²SCAN": 0.0, "r²SCAN": 0.07}, "absorbed_light_that_frees_the_carrier_eV": {"HSE06": 4.58, "DD-r²SCAN": 5.85, "HISS": 5.38, "r²SCAN": 4.03}, "doubts_on_the_cross_section": "An attractive centre often captures much faster through its hydrogen-like states.", "direct_multiphonon_cross_section_at_300_K_cm²": {"HSE06": 2e-18, "HISS": 5.6e-18, "r²SCAN": 8e-19}, "its_range_among_the_hybrids_in_decades": 0.4, "in_HSE06": {"coupling_eV_per_u½Å": 0.05, "coupling_taken_at": "v_O(+1)", "Sommerfeld_factor_at_300_K": 35.0, "coefficient_at_300_K_cm³_per_s": 3.6e-11, "cross_section_cm²": {"150 K": 4.9e-24, "450 K": 1.6e-16}, "its_activation_energy_near_300_K_eV": 0.34}}, "hole_capture": {"reaction": "v_O(+1) + h⁺ → v_O(+2)", "centre": "repulsive", "energy_released_eV": {"HSE06": 3.22, "DD-r²SCAN": 4.32, "HISS": 3.89, "r²SCAN": 2.25}, "barrier_on_the_curves_eV": {"r²SCAN": 0.01}, "Marcus's_barrier_eV": {"HSE06": 0.0, "DD-r²SCAN": 0.05, "r²SCAN": 0.03}, "emitted_light_eV": {"HSE06": 1.0, "DD-r²SCAN": 1.97, "HISS": 1.53, "r²SCAN": 0.19}, "its_width_at_0_K_eV": {"HSE06": 0.49, "DD-r²SCAN": 0.51, "HISS": 0.51}, "doubts_on_the_cross_section": "In HSE06 and HISS the curves cross close to the minimum at which the coupling was taken, where a coupling that is linear in the move vanishes, so the cross-section may be off tenfold or more, mostly by being too small. A point charge overstates the repulsion of so heavy or weakly screened a carrier.", "direct_multiphonon_cross_section_at_300_K_cm²": {"HSE06": "under 1e-24", "DD-r²SCAN": "under 1e-24", "HISS": "under 1e-24"}, "in_HSE06": {"coupling_eV_per_u½Å": 0.019, "coupling_taken_at": "v_O(+1)", "Sommerfeld_factor_at_300_K": 2.2e-09}}, "agreement_between_methods": {"the_level_lies": {"in the gap's upper half": "HSE06, DD-r²SCAN, HISS and r²SCAN"}, "the_lower_barrier_on_the_curves_is": {"the hole's": "HSE06 and r²SCAN", "the electron's": "HISS"}, "the_electron's_capture_is": {"not inverted": "HSE06, DD-r²SCAN, HISS and r²SCAN"}, "the_hole's_capture_is": {"inverted": "HSE06, DD-r²SCAN, HISS and r²SCAN"}, "range_of_λ_among_the_hybrids_as_percent_of_its_mean": 17}, "atoms_in_HSE06": {"orbital_that_takes_the_carrier": "By Löwdin's projections at x = 0.5 and one k-point, which can make like atoms differ, it has 43% on Ge1 (mostly s), 8% on O2 (mostly p), 6% on O6 (mostly s), 6% on Ge3 (mostly s) and 5% on O5 (mostly p), and 8% on the half of the atoms that is furthest from the defect.", "bonds_and_near_distances_that_change_most_Å_from_+2_to_+1": ["O8–Ge1 2.022 → 3.454", "Ge2–Ge1 5.497 → 4.387", "Ge3–Ge1 2.709 → 3.175", "Ge3–O8 1.872 → 1.747", "O8–Ge4 1.845 → 1.734", "O2–Ge1 1.703 → 1.773", "O5–Ge1 1.720 → 1.764"], "shortest_distances_between_a_vacancy's_neighbours_Å": ["Ge–Ge 5.50 → 4.39 (3.16 in the perfect crystal)"], "columns": "atom | place at x = 0, in Å from the defect's middle | move to x = 1, in Å | moments at x = 0 and 1, in μB | Bader charges likewise", "nearest_atoms": ["Ge1 | 1.18 2.12 -1.22 | -0.77 -0.97 0.24 | 0.00 0.60 | 2.54 1.94", "Ge2 | -0.58 -2.11 1.81 | 0.05 0.02 0.01 | 0.00 0.01 | 2.56 2.56", "O1 | -0.95 -2.96 0.39 | 0.00 0.06 0.00 | 0.00 0.00 | -1.31 -1.32", "O2 | 1.79 1.04 -2.39 | -0.31 -0.21 0.02 | 0.00 0.12 | -1.29 -1.26", "O3 | 1.07 -1.66 1.73 | 0.05 0.00 -0.01 | 0.00 0.00 | -1.27 -1.27", "O4 | -1.49 -0.74 2.29 | 0.10 0.04 0.05 | 0.00 0.00 | -1.27 -1.27", "O5 | -0.42 2.63 -1.59 | -0.12 -0.08 0.11 | 0.00 0.07 | -1.25 -1.28", "O6 | 1.44 1.61 0.42 | 0.00 -0.01 -0.04 | 0.00 0.08 | -1.22 -1.27", "O7 | -1.03 -3.43 3.15 | 0.04 0.02 0.00 | 0.00 0.00 | -1.32 -1.32", "O8 | 2.02 3.84 -0.56 | -0.12 0.39 0.07 | 0.00 0.00 | -1.30 -1.29", "Ge3 | 2.10 3.07 1.14 | -0.07 0.09 -0.27 | 0.00 0.02 | 2.55 2.59", "Ge4 | 2.89 5.39 -1.08 | 0.03 0.15 0.07 | 0.00 0.00 | 2.58 2.60"]}, "curves_in_HSE06": {"columns": "x | Q in u½Å | the cell's energy in eV above its own minimum, of v_O(+2) | of v_O(+1). Brackets mark a point that the curve leaves out, as one charge's electrons are changing their state there or before it, and a dash one that wasn't obtained.", "points": ["-0.37 | -4.56 | 2.671 | (4.489)", "-0.30 | -3.68 | 1.458 | (3.292)", "-0.21 | -2.67 | 0.634 | (2.479)", "-0.16 | -1.95 | 0.294 | (2.144)", "0.00 | 0.00 | 0.000 | (1.857)", "0.10 | 1.24 | 0.065 | (1.929)", "0.20 | 2.49 | 0.203 | (2.074)", "0.30 | 3.73 | 0.355 | (2.208)", "0.40 | 4.98 | 0.491 | (2.193)", "0.50 | 6.22 | 0.610 | 1.889", "0.60 | 7.47 | 0.729 | 1.392", "0.70 | 8.71 | 0.883 | 0.864", "0.80 | 9.96 | 1.111 | 0.412", "0.90 | 11.20 | 1.450 | 0.108", "1.00 | 12.44 | 1.922 | 0.000", "1.12 | 13.88 | 2.637 | 0.148", "1.23 | 15.34 | 3.528 | 0.591", "1.36 | 16.95 | 4.635 | 1.366", "1.51 | 18.85 | (5.987) | 2.493"]}, "host_crystal": {"primitive_cell_Å": ["4.9873 0.0000 0.0000", "-2.4936 4.3191 0.0000", "0.0000 0.0000 5.6746"], "supercell_matrix": [[0, 1, -2], [2, -1, 0], [-3, -2, 0]], "nearest_image_Å": 12.4, "means_over_directions_in_r²SCAN": {"optical_permittivity": 2.95, "static_permittivity": 5.92, "mean_longitudinal_optical_phonon_meV": 88}, "masses_of_one_band_and_valley_in_HSE06": {"electron": {"density_of_states": 0.41, "harmonic_mean": 0.41}, "hole": {"density_of_states": 10.0, "harmonic_mean": 4.3}}}, "notes_on_the_results": {"notes_with_values_in_HSE06_unless_they_name_another_method": ["v_O(+1) is never the lowest charge (a negative U), by at least 0.70 eV: +2 and 0 are equal at 2.52 eV from the valence band's edge.", "When the lowest v_O(+2) was given an electron, it relaxed to a state 0.71 eV above the lowest v_O(+1).", "In HSE06, DD-r²SCAN, HISS and r²SCAN an atom moves by over 0.6 Å, so one straight vibration describes the change only roughly.", "In DD-r²SCAN and HISS the charge correction of v_O(+2) is large or fits poorly, so the level is less sure.", "In HISS the curves leave out one or more points at or between the minima, from where the energy or slope breaks from their trend, so barriers beyond that are less sure."]}, "run_times": ["HSE06 relaxation and search for lower electronic states in our DFT code, 4 runs (125 atoms): 17 to 25 s each on one H100.", "HSE06 in our DFT code: both charges' relaxations, the points of both curves, and the searches for lower electronic states (125 atoms): 218 s on one H100.", "HSE06 relaxation of the perfect supercell, and band edges in the primitive cell, in our DFT code (126 atoms): 12 s on one H100.", "HSE06 electron–phonon couplings with the band edges in our DFT code (125 atoms): 71 s on one H100.", "DD-r²SCAN in our DFT code: both charges' relaxations, the points of both curves, and the searches for lower electronic states (125 atoms): 249 s on one H100.", "DD-r²SCAN relaxation of the perfect supercell, and band edges in the primitive cell, in our DFT code (126 atoms): 15 s on one H100.", "HISS in our DFT code: both charges' relaxations, the points of both curves, and the searches for lower electronic states (125 atoms): 222 s on one H100.", "HISS relaxation of the perfect supercell, and band edges in the primitive cell, in our DFT code (126 atoms): 29 s on one H100.", "r²SCAN in our DFT code: both charges' relaxations, the points of both curves, and the searches for lower electronic states (125 atoms): 883 s on 32 vCPUs (AMD EPYC 9755).", "r²SCAN relaxation of the perfect supercell, and band edges in the primitive cell, in our DFT code (126 atoms): 13 s on 32 vCPUs (AMD EPYC)."]}